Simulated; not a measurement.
{"formula": "EuIrGe3", "space_group": "I4mm", "property": "relaxed structure and ground state", "method": {"name": "revPBE", "program": "dft", "in_general": "The crystal is relaxed with density functional theory in a plane-wave PAW code, using revPBE, a GGA functional, with spin. DFT starts from a learned potential's guess (PET-MAD or PET-OMat) where that lies near the starting structure, and from the starting structure too where the guess goes far. A few collinear magnetic orders are tried wherever a moment survives, and the relaxation keeps the starting symmetry unless such an order lowers it. All this is at 0 K, for perfectly ordered crystals, without zero-point energy, spin–orbit coupling, a Hubbard U or long-range dispersion forces."}, "notes": ["Eu's 4f electrons are in the valence. Functionals often place such levels poorly, and we haven't tested revPBE on them."], "structure": {"cell": {"a": 4.484, "c": 10.195}, "sites": [["Eu", "2a", 0, 0, 0], ["Ir", "2a", 0, 0, 0.3466], ["Ge", "2a", 0, 0, 0.5832], ["Ge", "4b", 0, 0.5, 0.242]], "relaxed_in": "revPBE", "starting_structure": "a calculated one from the Materials Project", "before_relaxation": {"space_group": "I4mm", "cell": {"a": 4.472, "c": 10.135}, "sites": [["Eu", "2a", 0, 0, 0], ["Ir", "2a", 0, 0, 0.3474], ["Ge", "2a", 0, 0, 0.584], ["Ge", "4b", 0, 0.5, 0.2447]]}}, "values": {"volume_Å3_per_atom": 20.5, "density_g_per_cm3": 9.1, "formation_energy_eV_per_atom": -0.58, "band_gap_eV": 0.0, "magnetic_order": "antiferromagnetic", "net_spin_moment_μB_per_formula_unit": 0.0, "largest_atomic_spin_moment_μB": 6.72}, "notes_on_the_results": {"notes": ["Relaxed EuIrGe₃: space group I4mm, 5 atoms in the primitive cell, 20.50 Å³ per atom, 9.10 g/cm³", "Neighbours: Eu has 12 Ge (4 at 3.28, 4 at 3.33 and 4 at 3.46 Å) and 5 Ir (1 at 3.53 and 4 at 3.54 Å). Ir has 5 Ge (1 at 2.41 and 4 at 2.48 Å) and 5 Eu (1 at 3.53 and 4 at 3.54 Å). Ge1 has 1 Ir at 2.41 Å, 4 Ge at 2.77 Å and 4 Eu at 3.28 Å. Ge2 has 2 Ir at 2.48 Å (129° apart), 2 Ge at 2.77 Å and 4 Eu (2 at 3.33 and 2 at 3.46 Å) [4 more Ge at 3.17 Å].", "Formation energy: −0.580 eV per atom, from bcc Eu (space group Im-3m, antiferromagnetic in revPBE), fcc Ir (space group Fm-3m) and Ge (space group Fd-3m).", "Magnetism: undecided, since the lowest states are too close to rank with confidence. One has a net moment of 6.8 μB per formula unit, and the results here are for another, which is antiferromagnetic, with no net moment. Spins are opposed in all of the Eu–Eu pairs at 4.48 Å and in half at 6.00 Å. The spins form alternating (110) layers, 3.2 Å apart. The moments within atomic spheres, whose radii are about 0.4 of each atom's shortest bond and so grow with it, are Eu ±6.72 μB.", "This is the lowest state found from four collinear starts. On the structure relaxed from parallel spins, rougher runs with fewer k-points give the states these energies in meV per Eu, by the share of Eu–Eu pairs that are opposed: this order (all at 4.48 Å and half at 6.00 Å), −6.3; half at 4.48 Å and half at 6.00 Å, −5.9; none at 4.48 Å and all at 6.00 Å, −4.9; parallel, 0. With the full k-points, and relaxed only where that promised a gain, this state lies 2.4 meV per Eu below parallel spins. Relaxing this order promised next to no gain, so its structure is the one to which the parallel start relaxed.", "Band gap (revPBE): none, so it is a metal. The density of states at the Fermi level, averaged over about 0.1 eV, is 0.51 per eV per atom."]}, "run_times": {"this_calculation": ["revPBE single point, 9 runs (spin-polarised): from 7 s (5 atoms, 5×5×5 k-mesh) to 51 s (10 atoms, 432 k-points) on 4 vCPUs (Intel Xeon), summing to 2.9 min.", "revPBE single point (10 atoms, 256 k-points, spin-polarised, light settings): 26 s on 16 vCPUs (Intel Xeon).", "revPBE relaxation (5 atoms, 400 k-points, spin-polarised, 6 steps): 24 s on 4 vCPUs (Intel Xeon).", "revPBE single point with band energies (10 atoms, 432 k-points, bands at 179 k-points, spin-polarised): 58 s on 16 vCPUs (Intel Xeon).", "Together these used 36 vCPU-minutes."]}}